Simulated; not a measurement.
{"formula": "ZrAgAl", "space_group": "Pnma", "property": "Bader charges", "method": {"name": "r²SCAN, with Bader's analysis of the density", "program": "our DFT code", "known_error": "In our tests on over 100 crystals, our DFT code's and VASP's mean charges of an element differed by 0.01 e in the median, and by about 0.3 e at most, in perchlorates, where our DFT code's match a calculation with all the electrons."}, "notes": ["A Bader charge is not an oxidation state: in a salt it's usually smaller, and in an alloy it also counts how the atoms share the space.", "Our own script averages the atoms' charges, and gives any maximum of the density on a bond between two like atoms of a non-metal or metalloid to those atoms.", "Electrons between the atoms, as in an electride, count as an atom's unless the density has a maximum there."], "caution": "The crystal's structure or ground state is in some doubt; see the notes after the results.", "structure": {"cell": {"a": 6.874, "b": 4.047, "c": 8.008}, "sites": [["Zr", "4c", 0.0268, 0.25, 0.1752], ["Ag", "4c", 0.1447, 0.25, 0.5584], ["Al", "4c", 0.2618, 0.25, 0.8712]], "relaxed_in": "r²SCAN", "starting_structure": "a calculated one from the Alexandria database"}, "values": {"mean_charges_e": {"Zr": 1.28, "Ag": -1.43, "Al": 0.15}, "mean_basin_volumes_Å3": {"Zr": 16.9, "Ag": 23.6, "Al": 15.3}}, "ground_state": {"method": "r²SCAN", "program": "our DFT code", "energy_above_hull_meV_per_atom": 61, "magnetic_order": "none"}, "notes_on_the_results": {"notes": ["The remaining notes are on the crystal's structure and ground state.", "Another structure of this formula, one built by analogy with a form of ZrCuAl, in space group Imma, lies 30 meV per atom below the crystal."]}, "run_times": {"this_property": ["Our DFT code, r²SCAN single point with Bader charges (12 atoms, 360 k-points): 81 s on 4 vCPUs (Intel Xeon)."]}}